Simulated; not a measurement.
{"formula": "Ti3Sb2(PO4)6", "space_group": "R3", "property": "band gap", "method": {"name": "HSE06, without phonons or spin–orbit coupling, but for the values that name the coupling", "program": "dft", "known_error": "In our tests on 25 oxides of early transition metals to which it gave 2 to 4 eV, HSE06 missed the measured gap, mostly an edge of absorption, by 0.4 eV on average, and was usually too wide."}, "notes": ["The change that spin–orbit coupling makes to the gap is from HSE06 made self-consistent with it.", "Coordinates of k are in the reciprocal axes of the conventional cell."], "structure": {"cell": {"a": 8.398, "c": 22.856}, "sites": [["Ti", "3a", 0, 0, 0], ["Ti", "3a", 0, 0, 0.2062], ["Ti", "3a", 0, 0, 0.5249], ["Sb", "3a", 0, 0, 0.3751], ["Sb", "3a", 0, 0, 0.8193], ["P", "9b", -0.0024, 0.3554, 0.9469], ["P", "9b", 0.0156, 0.7242, 0.1049], ["O", "9b", 0.0008, 0.4543, 0.0015], ["O", "9b", 0.0162, 0.8365, 0.4447], ["O", "9b", 0.052, 0.833, 0.049], ["O", "9b", 0.0502, 0.8427, 0.158], ["O", "9b", 0.0718, 0.8494, 0.7713], ["O", "9b", 0.1546, 0.4748, 0.2312], ["O", "9b", 0.1817, 0.4565, 0.621], ["O", "9b", 0.1874, 0.4502, 0.9174]], "relaxed_in": "r²SCAN", "starting_structure": "a calculated one from the Alexandria database"}, "values": {"band_gap_eV": 3.86, "gap_type": "direct", "valence_top_at": "zone-boundary point k = (0, 0.5, 1)", "conduction_bottom_at": "zone-boundary point k = (0, 0.5, 1)", "least_direct_gap_eV": 3.86, "band_gap_with_spin_orbit_eV": 3.85, "gap_type_with_spin_orbit": "indirect, but nearly direct", "least_direct_gap_with_spin_orbit_eV": 3.86}, "ground_state": {"method": "r²SCAN", "program": "dft", "energy_above_hull_meV_per_atom": 70, "band_gap_eV": 2.77, "band_gap_with_spin_orbit_eV": 2.76, "magnetic_order": "none"}, "notes_on_the_results": {"notes": ["The conduction bands are as low at the zone-boundary point k = (0, 0, 1.5), to within 0.01 eV."]}, "run_times": {"this_property": ["HSE06 single point with band energies, 2 runs (35 atoms): 20 s (2×2×2 k-mesh, bands at 1 k-point) and 60 s (25 k-points, bands at 3 k-points) on 16 vCPUs (AMD EPYC).", "HSE06+SOC single point with band energies (35 atoms, 2×2×2 k-mesh, bands at 1 k-point): 97 s on 32 vCPUs (AMD EPYC).", "Together these used 73 vCPU-minutes."]}}